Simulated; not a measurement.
{"formula": "CaTiSiO5", "space_group": "C2/c", "property": "band gap", "method": {"name": "HSE06, without phonons or spin–orbit coupling, but for the values that name the coupling", "program": "dft", "known_error": "In our tests on 35 oxides of early transition metals to which it gave over 4 eV, HSE06's gap was always wider than the measured one, mostly an edge of absorption, by 1.0 eV on average."}, "notes": ["HSE06's band edges were sought on its k-mesh, at points where the ground state's bands lie at or near their edges, and where its own levels pointed to a narrower gap. So a place that symmetry doesn't fix is usually taken from those bands, and is only rough.", "Coordinates of k are in the reciprocal axes of the conventional cell.", "The remaining notes are on the crystal's structure and ground state.", "A measured crystal that otherwise matches it is reported with a distortion to a lower symmetry, which the calculated one lacks."], "structure": {"cell": {"a": 6.574, "b": 8.697, "c": 7.038, "beta": 113.81}, "sites": [["Ca", "4e", 0, 0.3296, 0.25], ["Ti", "4a", 0, 0, 0], ["Si", "4e", 0, 0.681, 0.25], ["O", "4e", 0, 0.0702, 0.25], ["O", "8f", 0.1012, 0.2125, 0.6169], ["O", "8f", 0.1853, 0.4352, 0.9101]], "relaxed_in": "r²SCAN", "starting_structure": "a calculated one from the Materials Project"}, "values": {"band_gap_eV": 4.69, "gap_type": "indirect", "valence_top_at": "near k = (0.38, 0, −0.23)", "conduction_bottom_at": "Γ", "least_direct_gap_eV": 4.78, "least_direct_gap_at": "near k = (0, 0.23, 0)", "band_gap_with_spin_orbit_eV": 4.69}, "ground_state": {"method": "r²SCAN", "program": "dft", "energy_above_hull_meV_per_atom": 0, "band_gap_eV": 3.47, "magnetic_order": "none"}, "notes_on_the_results": {"notes": ["Spin–orbit coupling doesn't change the gap in r²SCAN on this structure, and so is taken not to change HSE06's."]}, "run_times": {"this_property": ["HSE06 single point with band energies (16 atoms, 30 k-points, bands at 5 k-points): 64 s on 16 vCPUs (AMD EPYC).", "r²SCAN+SOC single point with band energies (16 atoms, 48 k-points, with a search for the band edges): 3.5 min on 16 vCPUs (Intel Xeon).", "Together these used 72 vCPU-minutes.", "Of these, the runs added for a study of the band edges with spin–orbit coupling used 55 vCPU-minutes."]}}